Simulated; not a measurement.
{"formula": "Cu2CoO3", "space_group": "Pmmn", "property": "band gap", "method": {"name": "HSE06, without phonons or spin–orbit coupling", "program": "dft", "known_error": "In our tests on 44 magnetic insulators of 3d metals, HSE06 missed the measured gap, mostly an edge of absorption, by 0.7 eV on average, and was usually too wide."}, "notes": ["Whether the gap is direct is judged in the zone of the magnetic cell, which is twice as large as the crystal's primitive cell and folds its bands.", "Excitations within a partly filled d shell can absorb light far below this gap.", "The remaining notes are on the crystal's structure and ground state.", "r²SCAN binds monovalent Cu in oxides too weakly against divalent Cu and the metal, by about 0.1 eV for each Cu atom in our test against measurement. So it makes Cu₂O unstable against CuO and Cu, though the real one is stable.", "A non-collinear magnetic order, of which none was calculated, may be lower.", "r²SCAN+U can choose the wrong magnetic order, or give one to a crystal that really has none."], "structure": {"origin_choice": 2, "cell": {"a": 3.939, "b": 9.548, "c": 3.236}, "sites": [["Cu", "4e", 0.25, 0.5845, 0.1773], ["Co", "2a", 0.25, 0.25, 0.3353], ["O", "2b", 0.25, 0.75, 0.5088], ["O", "4e", 0.25, 0.0922, 0.8829]], "relaxed_in": "r²SCAN+U (U = 2.3 eV on Co)", "starting_structure": "a measured one from the Crystallography Open Database"}, "values": {"band_gap_eV": 3.17, "gap_type": "indirect", "least_direct_gap_eV": 3.33, "sizes_of_the_largest_moments_within_atomic_spheres_μB": {"Co": 2.58, "Cu": 0.69}}, "measured": ["Measured on CoCu2O3 (Pmmn): band gap 1.34 eV (nanostructure, diffuse reflectance)."], "ground_state": {"method": "r²SCAN+U", "program": "dft", "energy_above_hull_meV_per_atom": 43, "band_gap_eV": 1.17, "magnetic_order": "antiferromagnetic"}, "run_times": {"this_property": ["HSE06 single point with band energies (24 atoms, 30 k-points, bands at 4 k-points, spin-polarised): 49 s on 16 vCPUs (AMD EPYC)."]}}